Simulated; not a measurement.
{"what": "the Si 2p and O 1s XPS lines at a defect", "defect": "a vacancy of O", "place": "3.8 Å into the amorphous SiO₂ from interface 2, the C face, (000-1), of 4H-SiC under SiO₂", "stack": "SiO₂ on the polar faces of 4H-SiC", "series": ["XPS lines: the O vacancy in a stack of SiO₂ on the polar faces of 4H-SiC, by its depth at interface 2, the C face, (000-1), of 4H-SiC under SiO₂"], "model": "The clean cell has 282 atoms and is 11.1 × 11.1 Å in the plane. It repeats 15 Å of 4H-SiC and 11 Å of amorphous SiO₂, with no vacuum. In the plane the 4H-SiC has r²SCAN's lattice constant (a = 3.078 Å). The film is one small, fully bonded network of about 2.2 g/cm³, which stands in for the glass. Interface 1 has 11 Si–O bonds to the film, with one C adatom on three Si. Interface 2 has eight C–Si and three C–O bonds to the film. The cell is one of 48 networks that were annealed by switching bonds under a model of springs, with eight H atoms on chosen sorts of site. The learned potential PET-MAD relaxed the lowest, and r²SCAN chose among eight for a low energy, a clean gap, a small field in the channel and a usual density. The cell was aged until 47 anneals and pushes with PET-MAD proposed nothing that r²SCAN put 0.01 eV lower. r²SCAN then relaxed its atoms and its period. A real interface has many local structures, and this is only one.", "method": "XPS binding energies by ΔSCF in VASP 6.6.1, with plane waves to 420 eV and PAW potentials, in the screened hybrid HSE06, the meta-GGA r²SCAN and the GGA PBEsol, each self-consistent. A binding energy is the total energy with one core electron taken from one atom, less the ground state's, with the atoms held. The valence electrons relax about the hole. The hole is spherical and has no spin, and the other core electrons are frozen, so there are no multiplets, spin–orbit splittings, satellites or widths. The structures were relaxed beforehand in our DFT code's HSE06. The runs have the one k-point (¼, ¼, ¼). The electron leaves the cell, and the hole's periodic images are removed by this study's own solution of Komsa and Pasquarello's model, with the layers' calculated optical permittivities. That leaves a lone hole at its nearest interface, with the thick layer on each side going on for ever, and with any layer of under 8.5 Å between them as it is. No layer has free carriers. The defect has the lowest form that a search found near its site, from starts that were built by rule or proposed by learned potentials. It's named as it was built, and its bonds show what it became. Only a few of the added and near atoms have a hole. Most near ones were picked for a bond to an added atom or for the largest change of their potential in our DFT code, so they aren't typical. Each charge has the spin that a search for lower electronic states found in our DFT code, and keeps it with the hole. Of the charges that stayed at the defect, those given are up to three that HSE06 has lowest as the Fermi level crosses the gap of 4H-SiC, with the one at its top, and the neutral one of a bare O vacancy. None under −4 was tried, and those over +4 only for some impurities and added protons. The defect's own images are removed by that model too, with static permittivities, and its cell is lined up with the clean stack at the far atoms. The PAW files are C, H, O and Si_GW. VASP's warning from BRMIX comes once, as a charged cell's run starts from neutral atoms' densities, and is harmless there. Where mixing didn't settle, a run went on by direct minimisation, and any error from FEXCP is that first try's.", "known_errors": "Against measurements, this study's HSE06 values (r²SCAN's at metals) were off on average by 0.32 eV (28.4%) in 55 shifts of atoms at interfaces or defects (with the right sign in 50 of the 51 of 0.3 eV or more), 0.33 eV (12.1%) in 16 shifts between layers (with the right sign in 16 of the 16 of 0.3 eV or more) and 0.42 eV (42% of a typical shift of 1 eV) in 38 lines counted from another element's or from a metal's Fermi level. Our marks are 25% with nine right signs in ten for each of the first two groups, and 0.5 eV for the third. By those, the first misses. Without GeO₂'s values, whose miss led us to change Ge's PAW file, the first group was 0.29 eV (26.6%) off, and the first misses. 49 more measured values have no calculated one. A measured peak's assignment to a bonding is itself often inferred, and some were measured on another shell, as Ga's and Ge's 3d. Of the shifts in the first two groups, Si's 36 were 0.20 eV (10.8%) off; O's 12 were 0.50 eV (32.1%) off. As a test of the frozen core, HSE06's shifts between gas molecules were set against all-electron ΔSCF in PySCF: Si 2p was, on average over 5 shifts, 0.26 eV (12%) too large; O 1s was, on average over 15 shifts, 0.02 eV (1%) off. In r²SCAN, a cell of twice the area moved six shifts in three clean stacks by up to 0.04 eV (4% of a shift of 1 eV), and a 4 × 4 mesh of k-points by up to 0.01. A shift between two layers includes this model's interface dipole. Its error can only be judged from the band offsets, which have the functional's own error too. In our DFT code's HSE06 its barrier for holes from 4H-SiC into amorphous SiO₂, at its (0001) face, is 0.64 eV (23%) under the median of 4 laboratories' measurements, which span 1.1 eV. Over this study's defects the size checks average 0.02, 0.03 and 0.07 eV at charges 0, ±1 and ±2 (about 9, 3 and 6% of the initial-state changes), though far-reaching forms have none. At ±3 and ±4, where few have one, the correction for the defect's images averages 0.4 eV (25%). No higher charge has one, so those are the least sure. ", "notes": ["With the defect in charge +2, Si210 lies 1.6 Å from its own site in the clean stack.", "A hole and its periodic images can pull an empty level under the filled ones, and the lowest state then has electrons in that level, which sudden photoemission need not put there. Where that happened or was likely, or the run didn't settle, the value is instead that of the state which direct minimisation reaches from the ground state's orbitals, with no empty bands, of which VASP warns. That is so in PBEsol for Si210 in charge +2."], "conventions": "A shift is positive where the binding energy is higher, and counts from a layer's mean line in the clean stack: Si 2p from that of the 4H-SiC and O 1s from that of the amorphous SiO₂. A mean line is that of the layer's regular inner atoms, with their mean initial state and the mean screening of up to three of them. A shift's initial-state part is that of the core's Kohn–Sham level in the ground state, and its final-state part is the rest, which comes from how the hole is screened. Each binding energy is calculated as a difference from the same line in a gas, and put on an absolute scale by the measured Si 2p at 107.3 eV in SiH₄ (as given in Ozaki, arXiv:1607.05544, 2016) and O 1s at 539.9 eV in H₂O (as given in Huang, J. Chem. Theory Comput., 20, 7990, 2024). A shift uses no measured value. The valence edge of 4H-SiC is its bulk's, at the layer's middle in the clean stack, in each functional's own bands, and a crystal's includes spin–orbit coupling. Its distance from this cell's last filled level is our DFT code's, with r²SCAN's for PBEsol. A measurement from the Fermi level is higher by that level's height over the edge. An IAO charge is an atom's charge in our DFT code's intrinsic atomic orbitals, in HSE06, without the hole. Atoms keep their numbers in the clean stack. A depth counts from the plane that divides two layers, which an interface's own atoms can lie on either side of. Interface 1 is the Si face, (0001), of 4H-SiC under SiO₂. Interface 2 is the C face, (000-1), of 4H-SiC under SiO₂. Added atoms follow the last. A change is an atom's binding energy with the defect, less its own in the clean stack. Places in Å count from the defect's centre, with z across the layers. A size check is what a cell of twice the area, relaxed again, would add to a line's initial-state part, going by the potential at that atom in our DFT code's HSE06. The values don't include it.", "mean_lines_of_the_clean_stack": [{"line": "Si 2p", "layer": "4H-SiC", "inner_atoms": 60, "of_which_a_hole_counts_in_the_mean": 1, "shift_eV": "the zero", "Si 2p binding energy from the valence edge of 4H-SiC, eV": {"HSE06": 99.22, "r²SCAN": 99.57, "PBEsol": 99.78}, "standard_deviation_of_their_initial_state_shifts_in_PBEsol_eV": 0.14, "slope_of_the_layer's_initial_state_shifts_along_z_in_PBEsol_eV_per_nm": -0.16, "part of the line that is screening by the other layers, in the continuum model, eV": 0.04}, {"line": "Si 2p", "layer": "amorphous SiO₂", "inner_atoms": 13, "of_which_a_hole_counts_in_the_mean": 3, "shift_eV": {"HSE06": 2.51, "r²SCAN": 2.57, "PBEsol": 2.38}, "Si 2p binding energy from the valence edge of 4H-SiC, eV": {"HSE06": 101.73, "r²SCAN": 102.15, "PBEsol": 102.16}, "standard_deviation_of_their_initial_state_shifts_in_PBEsol_eV": 0.21, "slope_of_the_layer's_initial_state_shifts_along_z_in_PBEsol_eV_per_nm": 0.25, "part of the line that is screening by the other layers, in the continuum model, eV": -0.19}, {"line": "O 1s", "layer": "amorphous SiO₂", "inner_atoms": 29, "of_which_a_hole_counts_in_the_mean": 3, "shift_eV": "the zero", "O 1s binding energy from the valence edge of 4H-SiC, eV": {"HSE06": 530.75, "r²SCAN": 531.24, "PBEsol": 531.48}, "standard_deviation_of_their_initial_state_shifts_in_PBEsol_eV": 0.14, "slope_of_the_layer's_initial_state_shifts_along_z_in_PBEsol_eV_per_nm": 0.25, "part of the line that is screening by the other layers, in the continuum model, eV": -0.17}], "the_same_atoms_in_the_clean_stack": [{"atom": "Si210", "place": "2.9 Å into the amorphous SiO₂ from interface 2", "bonds_angstrom": {"O263": 1.601, "O233": 1.606, "O252": 1.629, "O240": 1.634}, "iao_charge": 1.84, "Si 2p shift, eV": {"HSE06": 2.47, "r²SCAN": 2.53, "PBEsol": 2.35}, "parts_of_PBEsol's_shift_eV": {"initial_state": 0.98, "final_state": 1.37}}, {"atom": "Si192", "place": "4.7 Å into the amorphous SiO₂ from interface 2", "bonds_angstrom": {"O227": 1.608, "O265": 1.621, "O223": 1.625, "O240": 1.631}, "iao_charge": 1.85, "Si 2p shift, eV": {"HSE06": 2.79, "r²SCAN": 2.85, "PBEsol": 2.65}, "parts_of_PBEsol's_shift_eV": {"initial_state": 1.1, "final_state": 1.55}}, {"atom": "O190", "place": "3.3 Å into the amorphous SiO₂ from interface 1", "bonds_angstrom": {"H191": 0.965, "Si200": 1.597}, "bond_angles_degrees": [120], "iao_charge": -0.85, "O 1s shift, eV": {"HSE06": -0.44, "r²SCAN": -0.43, "PBEsol": -0.49}, "parts_of_PBEsol's_shift_eV": {"initial_state": -0.69, "final_state": 0.2}}], "with_the_defect": [{"charge": "+2", "net_spin_moment_mu_B": 0, "Fermi levels at which our DFT code's HSE06 has it lowest of the charges that stayed at the defect, in eV over the valence edge of 4H-SiC where that layer comes nearest, in a gap of 3.13 eV": [0.0, 1.47], "place": "3.8 Å into the amorphous SiO₂ from interface 2", "new_bonds_angstrom": {"O190–Si192": 1.76, "Si210–O237": 1.89}, "atoms_with_a_hole": [{"atom": "Si210", "which": "3.2 Å from the defect's centre", "place": "2.3 Å into the amorphous SiO₂ from interface 2", "bonds_angstrom": {"O252": 1.579, "O263": 1.586, "O233": 1.608, "O237": 1.888}, "iao_charge": 1.81, "Si 2p shift, eV": {"HSE06": 4.29, "r²SCAN": 4.23, "PBEsol": 3.91}, "parts_of_PBEsol's_shift_eV": {"initial_state": 2.87, "final_state": 1.04}, "change_eV": {"HSE06": 1.82, "r²SCAN": 1.69, "PBEsol": 1.56}, "parts_of_PBEsol's_change_eV": {"initial_state": 1.88, "final_state": -0.32}, "size_check_eV": -0.03}, {"atom": "Si192", "which": "2.6 Å from the defect's centre", "place": "5.4 Å into the amorphous SiO₂ from interface 2", "bonds_angstrom": {"O265": 1.567, "O223": 1.587, "O227": 1.622, "O190": 1.764}, "iao_charge": 1.86, "Si 2p shift, eV": {"HSE06": 4.74, "r²SCAN": 4.76, "PBEsol": 4.47}, "parts_of_PBEsol's_shift_eV": {"initial_state": 2.86, "final_state": 1.61}, "change_eV": {"HSE06": 1.96, "r²SCAN": 1.91, "PBEsol": 1.82}, "parts_of_PBEsol's_change_eV": {"initial_state": 1.76, "final_state": 0.06}, "size_check_eV": 0.1}, {"atom": "O190", "which": "4.2 Å from the defect's centre", "place": "4.3 Å into the amorphous SiO₂ from interface 1", "bonds_angstrom": {"H191": 0.979, "Si200": 1.76, "Si192": 1.764}, "bond_angles_degrees": [89, 132, 136], "iao_charge": -0.76, "O 1s shift, eV": {"HSE06": 3.92, "r²SCAN": 3.88, "PBEsol": 3.68}, "parts_of_PBEsol's_shift_eV": {"initial_state": 3.58, "final_state": 0.1}, "change_eV": {"HSE06": 4.36, "r²SCAN": 4.31, "PBEsol": 4.17}, "parts_of_PBEsol's_change_eV": {"initial_state": 4.27, "final_state": -0.1}, "size_check_eV": 0.11}], "near_atoms_angstrom": {"O227": [0.61, 0.67, -2.15], "Si192": [2.08, 0.25, -1.59], "O233": [-1.12, -1.6, 1.97], "O265": [2.41, -1.19, -1.09], "O272": [-2.4, 0.15, -1.76], "O282": [1.55, -1.51, 2.07], "O223": [2.61, 1.39, -0.62], "O263": [-2.6, 0.29, 1.76], "Si210": [-2.6, -1.26, 1.45], "O258": [0.09, 1.18, 3.12], "O246": [2.43, 1.1, 2.1], "O252": [-3.02, -1.68, -0.02], "Si204": [0.23, -2.32, 2.6], "Si197": [-2.98, -1.34, -1.6], "Si198": [2.64, -0.41, 2.67], "Si201": [1.45, 2.18, 2.84], "O254": [-2.04, -2.48, -2.2], "O190": [2.59, 0.44, -3.27]}, "PBEsol's initial-state changes of the near atoms' lines, with no hole, eV": {"O227 1s": 1.93, "Si192 2p": 1.76, "O233 1s": 1.43, "O265 1s": 1.73, "O272 1s": 1.15, "O282 1s": 0.96, "O223 1s": 1.59, "O263 1s": 1.22, "Si210 2p": 1.88, "O258 1s": 0.71, "O246 1s": 0.74, "O252 1s": 1.44, "Si204 2p": 1.13, "Si197 2p": 1.04, "Si198 2p": 0.99, "Si201 2p": 0.72, "O254 1s": 1.06}}, {"charge": "0", "net_spin_moment_mu_B": 0, "Fermi levels at which our DFT code's HSE06 has it lowest of the charges that stayed at the defect, in eV over the valence edge of 4H-SiC where that layer comes nearest, in a gap of 3.13 eV": [1.48, 3.13], "place": "3.8 Å into the amorphous SiO₂ from interface 2", "atoms_with_a_hole": [{"atom": "Si210", "which": "1.4 Å from the defect's centre", "place": "3.1 Å into the amorphous SiO₂ from interface 2", "bonds_angstrom": {"O233": 1.616, "O263": 1.625, "O252": 1.647}, "bond_angles_degrees": [99, 103, 107], "iao_charge": 1.41, "Si 2p shift, eV": {"HSE06": 1.82, "r²SCAN": 1.83, "PBEsol": 1.75}, "parts_of_PBEsol's_shift_eV": {"initial_state": 1.01, "final_state": 0.74}, "change_eV": {"HSE06": -0.65, "r²SCAN": -0.71, "PBEsol": -0.6}, "parts_of_PBEsol's_change_eV": {"initial_state": 0.03, "final_state": -0.63}, "size_check_eV": 0.02}, {"atom": "Si192", "which": "1.4 Å from the defect's centre", "place": "4.6 Å into the amorphous SiO₂ from interface 2", "bonds_angstrom": {"O227": 1.625, "O265": 1.646, "O223": 1.651}, "bond_angles_degrees": [103, 104, 109], "iao_charge": 1.38, "Si 2p shift, eV": {"HSE06": 2.04, "r²SCAN": 2.05, "PBEsol": 1.94}, "parts_of_PBEsol's_shift_eV": {"initial_state": 1.17, "final_state": 0.77}, "change_eV": {"HSE06": -0.75, "r²SCAN": -0.8, "PBEsol": -0.71}, "parts_of_PBEsol's_change_eV": {"initial_state": 0.06, "final_state": -0.77}, "size_check_eV": 0.01}, {"atom": "O190", "which": "4.8 Å from the defect's centre", "place": "3.5 Å into the amorphous SiO₂ from interface 1", "bonds_angstrom": {"H191": 0.963, "Si200": 1.604}, "bond_angles_degrees": [119], "iao_charge": -0.85, "O 1s shift, eV": {"HSE06": -0.3, "r²SCAN": -0.3, "PBEsol": -0.37}, "parts_of_PBEsol's_shift_eV": {"initial_state": -0.58, "final_state": 0.21}, "change_eV": {"HSE06": 0.13, "r²SCAN": 0.13, "PBEsol": 0.13}, "parts_of_PBEsol's_change_eV": {"initial_state": 0.11, "final_state": 0.02}, "size_check_eV": 0.0}], "near_atoms_angstrom": {"Si210": [-1.11, -0.41, 0.73], "Si192": [1.14, 0.18, -0.8], "O233": [-0.58, -1.28, 1.98], "O227": [0.63, 0.5, -2.3], "O265": [2.18, -1.09, -0.84], "O223": [2.1, 1.48, -0.44], "O252": [-2.27, -1.31, -0.03], "O263": [-2.0, 0.68, 1.55], "O272": [-2.43, 0.24, -1.95], "O282": [1.89, -1.69, 2.17], "O258": [0.11, 1.23, 3.16], "O246": [2.41, 1.09, 2.13], "Si197": [-2.86, -1.25, -1.54], "Si204": [0.45, -2.33, 2.62], "Si198": [2.76, -0.39, 2.7], "Si201": [1.46, 2.19, 2.87], "O254": [-2.11, -2.49, -2.23], "O190": [2.55, 0.51, -4.08]}, "PBEsol's initial-state changes of the near atoms' lines, with no hole, eV": {"Si210 2p": 0.03, "Si192 2p": 0.06, "O233 1s": 0.04, "O227 1s": 0.07, "O265 1s": 0.04, "O223 1s": 0.01, "O252 1s": -0.02, "O263 1s": 0.0, "O272 1s": 0.0, "O282 1s": -0.02, "O258 1s": -0.02, "O246 1s": 0.02, "Si197 2p": 0.04, "Si204 2p": 0.04, "Si198 2p": -0.01, "Si201 2p": -0.02, "O254 1s": -0.03}}], "agreement_of_the_functionals_on_the_changes": {"margin": 0.1, "all methods": {"on_each_atom's_sign": {"agree": 6, "disagree": 0}, "on_each_pair's_order": {"agree": 14, "disagree": 0, "too_close_to_tell": 1}}, "r²SCAN against HSE06": {"on_each_atom's_sign": {"agree": 6, "disagree": 0}, "on_each_pair's_order": {"agree": 14, "disagree": 0, "too_close_to_tell": 1}, "mean_difference": -0.0567, "mean_absolute_difference_as_percent_of_the_mean_size": 3.5, "mean_absolute_difference_in_changes_between_atoms_as_percent_of_their_mean_size": 1.9}, "PBEsol against HSE06": {"on_each_atom's_sign": {"agree": 6, "disagree": 0}, "on_each_pair's_order": {"agree": 14, "disagree": 0, "too_close_to_tell": 1}, "mean_difference": -0.0833, "mean_absolute_difference_as_percent_of_the_mean_size": 7.0, "mean_absolute_difference_in_changes_between_atoms_as_percent_of_their_mean_size": 6.8}}, "median minutes for one hole on 32 CPUs, with each functional starting from the last one's orbitals": {"PBEsol": 2.8, "r²SCAN": 3.4, "HSE06": 17.6}, "run_times": ["single points of the ground state in VASP, in PBEsol, then r²SCAN, then HSE06, 3 runs (281 to 282 atoms): 1,246 to 2,528 s each on 32 vCPUs (AMD EPYC, Intel Xeon).", "single points with a core hole in VASP, in PBEsol, then r²SCAN, then HSE06, 15 runs (281 to 282 atoms): 1,080 to 2,550 s each on 32 vCPUs (AMD EPYC, Intel Xeon).", "single points with a core hole and no empty bands in VASP, from PBEsol's ground state, in PBEsol (281 atoms): 625 s on 32 vCPUs (AMD EPYC)."]}